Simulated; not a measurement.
{"formula": "Sr3AuGa", "space_group": "C2/m", "property": "Bader charges", "method": {"name": "r²SCAN, with Bader's analysis of the density", "program": "our DFT code", "known_error": "In our tests on over 100 crystals, our DFT code's and VASP's mean charges of an element differed by 0.01 e in the median, and by about 0.3 e at most, in perchlorates, where our DFT code's match a calculation with all the electrons."}, "notes": ["Sites are numbered by element in the order of the structure's list, and are given only where an element's atoms differ by 0.05 e or more.", "A Bader charge is not an oxidation state: in a salt it's usually smaller, and in an alloy it also counts how the atoms share the space.", "Our own script averages the atoms' charges, and gives any maximum of the density on a bond between two like atoms of a non-metal or metalloid to those atoms.", "Electrons between the atoms, as in an electride, count as an atom's unless the density has a maximum there.", "The values leave out spin–orbit coupling."], "caution": "The crystal's structure or ground state is in some doubt; see the notes after the results.", "structure": {"cell": {"a": 22.516, "b": 4.303, "c": 7.516, "beta": 99.71}, "sites": [["Sr", "4i", 0.0111, 0, 0.2415], ["Sr", "4i", 0.1796, 0, 0.1309], ["Sr", "4i", 0.3614, 0, 0.3599], ["Au", "4i", 0.4282, 0, 0.0009], ["Ga", "4i", 0.2415, 0, 0.5815]], "relaxed_in": "r²SCAN", "starting_structure": "a calculated one from the Alexandria database"}, "values": {"mean_charges_e": {"Sr": 1.06, "Au": -1.8, "Ga": -1.39}, "charges_of_unlike_sites_e": {"Sr1": 0.76, "Sr2": 1.29, "Sr3": 1.14}, "mean_basin_volumes_Å3": {"Sr": 29.8, "Au": 47.4, "Ga": 42.8}}, "ground_state": {"method": "r²SCAN", "program": "our DFT code", "energy_above_hull_meV_per_atom": 66, "magnetic_order": "ferromagnetic", "kind_of_order_is_decided_in_this_method": false}, "notes_on_the_results": {"notes": ["The remaining notes are on the crystal's structure and ground state.", "The magnetic order is undecided, since no order with opposed spins was tried. DFT often gives a metal weak moments that the real one lacks, so this one's may not be real."]}, "run_times": {"this_property": ["Our DFT code, r²SCAN single point with Bader charges (10 atoms, 288 k-points, spin-polarised): 10 min on 16 vCPUs (AMD EPYC)."]}}